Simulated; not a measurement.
{"material": "Pt₃Sn(111) on TiO₂(001) (anatase structure)", "family": "metal films on oxides and halides", "design": {"metal": "Pt3Sn(111)", "substrate": "anatase(001)"}, "interface": "Pt₃Sn(111) on TiO₂(001) (anatase structure)", "metal_structure": "L1₂", "model": "A clean film on a clean face, at 0 K. It is strained to a common cell with at least six of its atoms to a layer, and never to a smaller one or a multiple of that, even where the two lattices match, so it usually meets the face at many different sites. The work of adhesion is the work to part them, or twice the metal's surface energy if that is less. The contact angle follows from it by the Young–Dupré equation.", "method": "r²SCAN+rVV10 with PAW at 450 eV, in the DFT code. The learned potential PET-MAD searched for the face's reconstruction and the film's placing, and DFT relaxed the lowest that it found, with the ceramic's lower half held and the film's outer layers rigid. There is no dipole correction. Each material's crystal and surface energy, and an insulator's band edges, were calculated once beforehand, and aren't among this design's timed runs.", "check_against_measurements": {"summary": "The work of adhesion was compared with published wetting, mostly read at second hand (Harding 1970, Ogino 1973, Li 1992, Gladkikh 2015, and others). Nearly all is of liquid drops, whose works were divided by 0.78, the median ratio of the liquids' measured tensions to the calculated surface energies. On 46 pairs, changes were 0.73 J/m² off, against 0.84 for predicting none, but changes of substrate alone were no better than predicting none, and Fe, Co and Ni on silica came out about 1 J/m² too low. So the least change is supported only for a change of metal. A single contact angle, fitted to all pairs, does better, at 0.60. Pairs that reacted in the laboratory were left out, though some are allowed here, such as Ti on MgO. The angle was not scored, and the height and the barrier are unchecked. Three pairs that were found later, on Y₂O₃ and BaTiO₃, were missed by 0.4 to 0.6 J/m², and leave those figures nearly as they are. Only 16 of the listed crystals were compared, so the rest are unchecked, as are films of Sb, Bi and compounds.", "properties": {"work of adhesion": {"bar": "missed, with an error in a change of 0.73 J/m² where at most 0.45 was allowed, and 73% of signs right where 80% were needed", "least_change_taken_as_resolved": "0.8 J/m²"}}, "failed": {"a work of adhesion's change between two substrates": "an error in a change of 0.68 J/m², against a bar of 0.45 and 0.60 for predicting no change"}}, "known_limit": "The work to part is the strained film's, while the metal's surface energy is the unstrained one. The contact angle, the cap on the work of adhesion and any interface energy therefore mix the two, and may be biased where the strain changes the film's area by over 5%, as it does in this cell. The size of that bias wasn't calculated.", "warnings": ["A barrier below about 1 eV may be no barrier at all, since r²SCAN's Fermi level stops near its own conduction edge, which lies up to 0.8 eV below HSE06's.", "There is no Hubbard U, and no spin unless the metal is a magnet, so electrons that pass to the oxide's cations are poorly described.", "The film is perfectly ordered, and none of its elements is let gather at a face. Its contact angle is only formal."], "work_of_adhesion_J_per_m2": 0.88, "work_to_part_J_per_m2": 0.88, "work_to_part_before_sides_relax_J_per_m2": 1.49, "work_to_part_by_PET_MAD_J_per_m2": 0.5, "given_back_as_sides_relax_J_per_m2": {"film": 0.18, "ceramic": 0.43}, "contact_angle_degrees": 119, "metal_surface_energy_J_per_m2": 1.71, "ceramic_surface_energy_mean_of_both_faces_J_per_m2": 1.35, "first_layer_above_highest_ceramic_atom_angstrom": 2.28, "first_layer_to_nearest_ceramic_atom": {"Pt–O": {"least_angstrom": 2.1, "mean_angstrom": 2.93, "film_atoms": 15, "film_atoms_near_the_least": 3, "near_means_within_angstrom": 0.35}, "Pt–Ti": {"least_angstrom": 2.64, "mean_angstrom": 3.26, "film_atoms": 15, "film_atoms_near_the_least": 5, "near_means_within_angstrom": 0.35}, "Sn–O": {"least_angstrom": 2.06, "mean_angstrom": 2.71, "film_atoms": 5, "film_atoms_near_the_least": 2, "near_means_within_angstrom": 0.35}, "Sn–Ti": {"least_angstrom": 3.17, "mean_angstrom": 3.33, "film_atoms": 5, "film_atoms_near_the_least": 5, "near_means_within_angstrom": 0.35}}, "in_the_top_angstrom_of_a_cell_of_the_bare_face": "2 O and 1 Ti", "area_angstrom2": 128.3, "film_principal_strains": [-0.0214, -0.0583], "angle_as_laid_between_film_shortest_in_plane_bond_and_face_shortest_repeat_degrees": 15.9, "k_mesh": [5, 1, 1], "electron_barrier_with_HSE06_edges_eV": 0.54, "ceramic_HSE06_gap_on_its_mesh_eV": 3.67, "barrier_range_over_the_middle_atoms_eV": 0.36, "barrier_definition": "The bulk's HSE06 conduction edge, lined up on the electrostatic potential at the slab's middle atoms, less the slab's r²SCAN+rVV10 Fermi level. The range is the span of those atoms' line-ups. That span is between single sites of a thin, relaxed slab, and isn't the mean's error. In 173 test designs the innermost atoms alone moved the mean by at most about 0.25 eV.", "bulk_HSE06_and_r2SCAN_edges_seconds_on_16_CPUs": 140, "crystals": ["Pt₃Sn is indexed in Pm-3m, with a = 4.010 Å, as DFT relaxed it. It started from the Crystallography Open Database's entry 1523555, which PET-MAD relaxed first."], "structure_relaxed_by_PET_MAD": {"cell_angstrom": [[3.776, 3.776, 0.0], [-15.103, 18.878, 0.0], [0.0, 0.0, 28.836]], "elements": ["O", "O", "O", "O", "O", "O", "O", "O", "O", "Ti", "Ti", "Ti", "Ti", "Ti", "Ti", "Ti", "Ti", "Ti", "O", "O", "O", "O", "O", "O", "O", "O", "O", "O", "O", "O", "O", "O", "O", "O", "O", "O", "Ti", "Ti", "Ti", "Ti", "Ti", "Ti", "Ti", "Ti", "Ti", "O", "O", "O", "O", "O", "O", "O", "O", "O", "O", "O", "O", "O", "O", "O", "O", "O", "O", "Ti", "Ti", "Ti", "Ti", "Ti", "Ti", "Ti", "Ti", "Ti", "O", "O", "O", "O", "O", "O", "O", "O", "O", "O", "O", "O", "O", "O", "O", "O", "O", "O", "Ti", "Ti", "Ti", "Ti", "Ti", "Ti", "Ti", "Ti", "Ti", "O", "O", "O", "O", "O", "O", "O", "O", "O", "Pt", "Pt", "Pt", "Pt", "Pt", "Pt", "Pt", "Pt", "Pt", "Pt", "Pt", "Pt", "Pt", "Pt", "Pt", "Sn", "Sn", "Sn", "Sn", "Sn", "Pt", "Pt", "Pt", "Pt", "Pt", "Pt", "Pt", "Pt", "Pt", "Pt", "Pt", "Pt", "Pt", "Pt", "Pt", "Sn", "Sn", "Sn", "Sn", "Sn", "Pt", "Pt", "Pt", "Pt", "Pt", "Pt", "Pt", "Pt", "Pt", "Pt", "Pt", "Pt", "Pt", "Pt", "Pt", "Sn", "Sn", "Sn", "Sn", "Sn", "Pt", "Pt", "Pt", "Pt", "Pt", "Pt", "Pt", "Pt", "Pt", "Pt", "Pt", "Pt", "Pt", "Pt", "Pt", "Sn", "Sn", "Sn", "Sn", "Sn"], "positions_angstrom": [[-11.326, 16.789, 5.5], [-11.326, 20.564, 5.5], [-7.55, 13.013, 5.5], [-7.55, 16.789, 5.5], [-3.775, 9.238, 5.5], [-3.775, 13.013, 5.5], [0.001, 1.686, 5.5], [0.001, 5.462, 5.5], [-3.775, 5.462, 5.5], [-11.326, 15.14, 6.056], [-11.326, 18.915, 6.056], [-7.551, 11.364, 6.056], [-7.551, 15.14, 6.056], [-3.775, 7.588, 6.056], [-3.775, 11.364, 6.056], [0.001, 0.037, 6.056], [0.001, 3.813, 6.056], [0.001, 7.588, 6.056], [-9.439, 14.909, 6.418], [-9.439, 18.684, 6.418], [-5.663, 11.133, 6.418], [-5.663, 14.909, 6.418], [-1.887, 7.357, 6.418], [-5.663, 7.357, 6.418], [-13.214, 18.684, 6.418], [1.888, 3.582, 6.418], [-1.887, 3.582, 6.418], [-11.326, 15.194, 7.98], [-11.326, 18.97, 7.98], [-7.551, 11.419, 7.98], [-7.551, 15.194, 7.98], [-3.775, 7.643, 7.98], [-3.775, 11.419, 7.98], [0.0, 0.092, 7.98], [0.0, 3.867, 7.98], [0.0, 7.643, 7.98], [-9.438, 15.07, 8.373], [-9.438, 18.845, 8.373], [-5.662, 11.294, 8.373], [-5.662, 15.07, 8.373], [-1.887, 7.518, 8.373], [-5.662, 7.518, 8.373], [-13.214, 18.845, 8.373], [1.889, 3.743, 8.373], [-1.887, 3.743, 8.373], [-9.439, 16.99, 8.784], [-13.215, 16.99, 8.784], [-5.664, 13.215, 8.784], [-9.439, 13.215, 8.784], [-1.888, 9.439, 8.784], [-5.664, 9.439, 8.784], [1.888, 1.888, 8.784], [1.888, 5.664, 8.784], [-1.888, 5.664, 8.784], [-9.457, 15.059, 10.378], [-9.495, 18.862, 10.388], [-5.637, 11.322, 10.369], [-5.714, 15.075, 10.36], [-1.927, 7.542, 10.362], [-5.676, 7.543, 10.37], [-13.099, 18.892, 10.386], [1.891, 3.79, 10.345], [-1.826, 3.772, 10.367], [-9.499, 16.994, 10.762], [-13.132, 16.998, 10.775], [-5.71, 13.206, 10.769], [-9.45, 13.199, 10.766], [-1.949, 9.426, 10.749], [-5.642, 9.429, 10.751], [-13.146, 20.779, 10.764], [1.938, 5.655, 10.763], [-1.884, 5.654, 10.74], [-11.32, 16.833, 11.164], [-11.261, 20.87, 11.191], [-7.576, 13.119, 11.198], [-7.591, 16.876, 11.171], [-3.789, 9.454, 11.173], [-7.556, 9.502, 11.162], [0.048, 1.844, 11.167], [0.025, 5.716, 11.146], [-3.797, 5.622, 11.133], [-9.5, 16.927, 12.767], [-13.111, 17.132, 12.781], [-5.679, 13.143, 12.76], [-9.461, 12.974, 12.756], [-1.924, 9.38, 12.729], [-5.638, 9.342, 12.725], [-13.188, 21.217, 12.674], [1.924, 5.786, 12.734], [-1.889, 5.682, 12.677], [-11.315, 16.573, 13.278], [-11.242, 21.131, 13.097], [-7.585, 13.069, 13.19], [-7.609, 16.684, 13.058], [-3.784, 9.546, 13.196], [-7.535, 9.39, 13.05], [0.065, 2.145, 13.097], [-0.014, 5.82, 13.057], [-3.798, 5.602, 13.026], [-11.324, 14.854, 13.433], [-11.452, 19.5, 13.768], [-7.453, 11.159, 13.748], [-7.649, 14.909, 13.46], [-3.762, 7.39, 13.67], [-3.783, 11.315, 13.444], [-11.135, 22.997, 13.716], [-0.039, 3.991, 13.67], [-0.009, 7.588, 13.578], [-5.874, 15.347, 16.237], [-0.608, 13.678, 16.027], [-14.227, 27.46, 16.214], [-9.051, 25.496, 16.303], [-7.411, 20.558, 15.935], [-4.705, 19.825, 16.029], [-3.378, 14.317, 15.767], [-16.876, 27.994, 16.281], [-11.631, 26.433, 15.731], [-10.028, 21.299, 16.272], [-3.88, 17.152, 16.031], [-2.425, 11.756, 16.242], [-12.201, 29.195, 16.165], [-11.062, 23.752, 15.691], [-9.284, 18.675, 16.244], [-6.589, 17.96, 16.176], [-1.413, 16.229, 16.206], [-14.961, 29.964, 15.732], [-13.53, 24.551, 16.213], [-8.129, 23.106, 15.742], [-5.025, 18.27, 18.598], [-3.487, 13.187, 18.413], [-13.29, 30.3, 18.674], [-11.709, 25.096, 18.135], [-10.272, 19.812, 18.674], [-7.633, 19.034, 18.633], [-2.376, 17.526, 18.651], [-0.846, 12.251, 18.642], [-14.36, 25.844, 18.66], [-9.15, 24.279, 18.732], [-6.924, 16.393, 18.664], [-1.497, 14.943, 18.634], [-15.212, 28.474, 18.655], [-9.85, 26.978, 18.675], [-8.348, 21.682, 18.637], [-5.759, 20.906, 18.416], [-4.254, 15.686, 18.409], [-2.734, 10.358, 18.545], [-12.493, 27.706, 18.409], [-11.046, 22.45, 18.468], [-7.928, 17.509, 21.02], [-2.643, 15.998, 21.02], [-16.235, 29.591, 21.02], [-10.949, 28.08, 21.02], [-9.439, 22.795, 21.02], [-5.286, 16.754, 21.021], [0.0, 15.243, 21.021], [-13.592, 28.836, 21.021], [-12.082, 23.55, 21.021], [-6.796, 22.039, 21.021], [-6.041, 19.396, 21.021], [-4.53, 14.111, 21.021], [-14.347, 31.479, 21.021], [-12.837, 26.193, 21.021], [-7.551, 24.682, 21.021], [-3.398, 18.641, 21.021], [-1.887, 13.355, 21.021], [-15.48, 26.948, 21.021], [-10.194, 25.438, 21.021], [-8.684, 20.152, 21.021], [-5.663, 15.243, 23.335], [-0.377, 13.733, 23.335], [-13.97, 27.325, 23.335], [-8.684, 25.815, 23.335], [-7.173, 20.529, 23.335], [-4.53, 19.774, 23.336], [-3.02, 14.488, 23.336], [-16.612, 28.08, 23.336], [-11.327, 26.57, 23.336], [-9.816, 21.284, 23.336], [-3.775, 17.131, 23.336], [-2.265, 11.845, 23.336], [-12.082, 29.213, 23.336], [-10.572, 23.927, 23.336], [-9.061, 18.641, 23.336], [-6.418, 17.886, 23.336], [-1.132, 16.376, 23.336], [-14.725, 29.968, 23.336], [-13.214, 24.682, 23.336], [-7.928, 23.172, 23.336]]}, "structure_relaxed_by_DFT": {"cell_angstrom": [[3.776, 3.776, 0.0], [-15.103, 18.878, 0.0], [0.0, 0.0, 28.836]], "elements": ["O", "O", "O", "O", "O", "O", "O", "O", "O", "Ti", "Ti", "Ti", "Ti", "Ti", "Ti", "Ti", "Ti", "Ti", "O", "O", "O", "O", "O", "O", "O", "O", "O", "O", "O", "O", "O", "O", "O", "O", "O", "O", "Ti", "Ti", "Ti", "Ti", "Ti", "Ti", "Ti", "Ti", "Ti", "O", "O", "O", "O", "O", "O", "O", "O", "O", "O", "O", "O", "O", "O", "O", "O", "O", "O", "Ti", "Ti", "Ti", "Ti", "Ti", "Ti", "Ti", "Ti", "Ti", "O", "O", "O", "O", "O", "O", "O", "O", "O", "O", "O", "O", "O", "O", "O", "O", "O", "O", "Ti", "Ti", "Ti", "Ti", "Ti", "Ti", "Ti", "Ti", "Ti", "O", "O", "O", "O", "O", "O", "O", "O", "O", "Pt", "Pt", "Pt", "Pt", "Pt", "Pt", "Pt", "Pt", "Pt", "Pt", "Pt", "Pt", "Pt", "Pt", "Pt", "Sn", "Sn", "Sn", "Sn", "Sn", "Pt", "Pt", "Pt", "Pt", "Pt", "Pt", "Pt", "Pt", "Pt", "Pt", "Pt", "Pt", "Pt", "Pt", "Pt", "Sn", "Sn", "Sn", "Sn", "Sn", "Pt", "Pt", "Pt", "Pt", "Pt", "Pt", "Pt", "Pt", "Pt", "Pt", "Pt", "Pt", "Pt", "Pt", "Pt", "Sn", "Sn", "Sn", "Sn", "Sn", "Pt", "Pt", "Pt", "Pt", "Pt", "Pt", "Pt", "Pt", "Pt", "Pt", "Pt", "Pt", "Pt", "Pt", "Pt", "Sn", "Sn", "Sn", "Sn", "Sn"], "positions_angstrom": [[-11.326, 16.789, 5.5], [-11.326, 20.564, 5.5], [-7.55, 13.013, 5.5], [-7.55, 16.789, 5.5], [-3.775, 9.238, 5.5], [-3.775, 13.013, 5.5], [0.001, 1.686, 5.5], [0.001, 5.462, 5.5], [-3.775, 5.462, 5.5], [-11.326, 15.14, 6.056], [-11.326, 18.915, 6.056], [-7.551, 11.364, 6.056], [-7.551, 15.14, 6.056], [-3.775, 7.588, 6.056], [-3.775, 11.364, 6.056], [0.001, 0.037, 6.056], [0.001, 3.813, 6.056], [0.001, 7.588, 6.056], [-9.439, 14.909, 6.418], [-9.439, 18.684, 6.418], [-5.663, 11.133, 6.418], [-5.663, 14.909, 6.418], [-1.887, 7.357, 6.418], [-5.663, 7.357, 6.418], [-13.214, 18.684, 6.418], [1.888, 3.582, 6.418], [-1.887, 3.582, 6.418], [-11.326, 15.194, 7.98], [-11.326, 18.97, 7.98], [-7.551, 11.419, 7.98], [-7.551, 15.194, 7.98], [-3.775, 7.643, 7.98], [-3.775, 11.419, 7.98], [0.0, 0.092, 7.98], [0.0, 3.867, 7.98], [0.0, 7.643, 7.98], [-9.438, 15.07, 8.373], [-9.438, 18.845, 8.373], [-5.662, 11.294, 8.373], [-5.662, 15.07, 8.373], [-1.887, 7.518, 8.373], [-5.662, 7.518, 8.373], [-13.214, 18.845, 8.373], [1.889, 3.743, 8.373], [-1.887, 3.743, 8.373], [-9.439, 16.99, 8.784], [-13.215, 16.99, 8.784], [-5.664, 13.215, 8.784], [-9.439, 13.215, 8.784], [-1.888, 9.439, 8.784], [-5.664, 9.439, 8.784], [1.888, 1.888, 8.784], [1.888, 5.664, 8.784], [-1.888, 5.664, 8.784], [-9.44, 15.065, 10.37], [-9.489, 18.869, 10.376], [-5.616, 11.324, 10.363], [-5.717, 15.079, 10.348], [-1.902, 7.541, 10.353], [-5.705, 7.543, 10.359], [-13.091, 18.895, 10.379], [1.896, 3.789, 10.338], [-1.85, 3.769, 10.362], [-9.497, 16.993, 10.767], [-13.131, 16.997, 10.788], [-5.715, 13.206, 10.777], [-9.435, 13.197, 10.775], [-1.96, 9.431, 10.763], [-5.623, 9.428, 10.763], [-13.132, 20.781, 10.773], [1.914, 5.656, 10.771], [-1.899, 5.661, 10.75], [-11.317, 16.852, 11.163], [-11.254, 20.885, 11.204], [-7.571, 13.118, 11.195], [-7.578, 16.904, 11.168], [-3.787, 9.403, 11.165], [-7.556, 9.524, 11.157], [0.045, 1.859, 11.158], [0.014, 5.694, 11.151], [-3.801, 5.649, 11.144], [-9.492, 16.964, 12.749], [-13.11, 17.117, 12.79], [-5.685, 13.183, 12.765], [-9.451, 12.982, 12.76], [-1.929, 9.415, 12.736], [-5.631, 9.357, 12.729], [-13.173, 21.191, 12.68], [1.904, 5.719, 12.742], [-1.896, 5.676, 12.68], [-11.296, 16.609, 13.288], [-11.24, 21.088, 13.126], [-7.582, 13.098, 13.221], [-7.604, 16.714, 13.05], [-3.786, 9.566, 13.252], [-7.533, 9.419, 13.024], [0.068, 2.116, 13.057], [-0.026, 5.801, 13.064], [-3.804, 5.625, 13.039], [-11.294, 14.879, 13.434], [-11.46, 19.42, 13.701], [-7.43, 11.175, 13.72], [-7.664, 14.945, 13.456], [-3.748, 7.412, 13.666], [-3.793, 11.343, 13.404], [-11.129, 22.996, 13.736], [-0.079, 3.921, 13.634], [-0.013, 7.581, 13.519], [-5.812, 15.289, 16.221], [-0.571, 13.598, 16.01], [-14.156, 27.356, 16.133], [-8.928, 25.57, 16.239], [-7.358, 20.532, 15.914], [-4.672, 19.778, 16.05], [-3.294, 14.309, 15.747], [-16.801, 27.978, 16.198], [-11.527, 26.424, 15.726], [-9.981, 21.222, 16.212], [-3.859, 17.134, 15.998], [-2.422, 11.693, 16.173], [-12.193, 29.164, 16.06], [-10.88, 23.766, 15.702], [-9.224, 18.6, 16.195], [-6.556, 17.912, 16.03], [-1.349, 16.205, 16.086], [-14.9, 29.915, 15.748], [-13.459, 24.56, 16.094], [-8.096, 23.082, 15.719], [-4.99, 18.263, 18.524], [-3.461, 13.158, 18.331], [-13.254, 30.302, 18.606], [-11.706, 25.062, 18.099], [-10.248, 19.775, 18.615], [-7.596, 19.048, 18.537], [-2.356, 17.507, 18.574], [-0.82, 12.238, 18.572], [-14.339, 25.836, 18.587], [-9.14, 24.283, 18.638], [-6.891, 16.382, 18.607], [-1.471, 14.907, 18.552], [-15.165, 28.459, 18.587], [-9.848, 26.947, 18.598], [-8.348, 21.672, 18.56], [-5.72, 20.912, 18.446], [-4.222, 15.661, 18.433], [-2.681, 10.333, 18.499], [-12.472, 27.706, 18.33], [-11.004, 22.42, 18.424], [-7.973, 17.515, 20.955], [-2.687, 16.005, 20.955], [-16.279, 29.597, 20.955], [-10.993, 28.087, 20.955], [-9.483, 22.801, 20.955], [-5.33, 16.76, 20.955], [-0.044, 15.25, 20.955], [-13.636, 28.842, 20.955], [-12.126, 23.556, 20.955], [-6.84, 22.046, 20.955], [-6.085, 19.403, 20.955], [-4.575, 14.117, 20.955], [-14.392, 31.485, 20.955], [-12.881, 26.199, 20.955], [-7.595, 24.689, 20.955], [-3.442, 18.648, 20.955], [-1.932, 13.362, 20.955], [-15.524, 26.954, 20.955], [-10.238, 25.444, 20.955], [-8.728, 20.158, 20.955], [-5.708, 15.25, 23.27], [-0.422, 13.74, 23.27], [-14.014, 27.332, 23.27], [-8.728, 25.822, 23.27], [-7.218, 20.536, 23.27], [-4.575, 19.781, 23.27], [-3.064, 14.495, 23.27], [-16.657, 28.087, 23.27], [-11.371, 26.577, 23.27], [-9.861, 21.291, 23.27], [-3.82, 17.138, 23.27], [-2.309, 11.852, 23.27], [-12.126, 29.22, 23.27], [-10.616, 23.934, 23.27], [-9.106, 18.648, 23.27], [-6.463, 17.893, 23.27], [-1.177, 16.383, 23.27], [-14.769, 29.975, 23.27], [-13.259, 24.689, 23.27], [-7.973, 23.179, 23.27]]}, "run_times": ["search of a film's placings with PET-MAD (188 atoms): 364 s on 16 vCPUs (AMD EPYC).", "r²SCAN+rVV10 relaxation of a slab, 5 runs (80 to 188 atoms): 42 to 1,236 s each on 16 vCPUs (AMD EPYC, Intel Xeon).", "r²SCAN+rVV10 levels of a slab (188 atoms): 186 s on 16 vCPUs (Intel Xeon)."]}